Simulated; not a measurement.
{"formula": "AgGaCr4S8", "space_group": "F-43m", "property": "band gap", "method": {"name": "HSE06, without phonons or spin–orbit coupling", "program": "dft", "known_error": "In our tests on 44 magnetic insulators of 3d metals, HSE06 missed the measured gap, mostly an edge of absorption, by 0.7 eV on average, and was usually too wide."}, "notes": ["Whether the gap is direct is judged in the zone of the magnetic cell, which is twice as large as the crystal's primitive cell and folds its bands.", "HSE06 can open a false gap in a magnetic chalcogenide, pnictide or intermetallic compound of V, Cr, Fe, Co or Ni that is really a metal, or make a real gap far too wide: in one of our tests three times the measured one.", "The remaining notes are on the crystal's structure and ground state.", "r²SCAN can choose the wrong magnetic order, or give one to a crystal that really has none."], "caution": "The crystal's structure or ground state is in some doubt; see the notes after the results.", "values": {"band_gap_eV": 1.81, "gap_type": "direct", "least_direct_gap_eV": 1.81}, "structure": {"cell": {"a": 10.099}, "sites": [["Ag", "4a", 0, 0, 0], ["Ga", "4c", 0.25, 0.25, 0.25], ["Cr", "16e", 0.6283, 0.6283, 0.6283], ["S", "16e", 0.3829, 0.3829, 0.3829], ["S", "16e", 0.8608, 0.8608, 0.8608]], "relaxed_in": "r²SCAN", "starting_structure": "a calculated one, made by putting other elements into a structure from the Materials Project or the Crystallography Open Database and relaxing it with the learned potential PET-OMat"}, "ground_state": {"method": "r²SCAN", "program": "dft", "energy_above_hull_meV_per_atom": 0, "band_gap_eV": 1.25, "magnetic_order": "antiferromagnetic"}, "notes_on_the_results": {"notes": ["The remaining notes are on the crystal's structure and ground state.", "In its magnetic order, a distortion strains the crystal by up to 0.2%, which is averaged out in the structure that is given."]}, "run_times": {"this_property": ["HSE06 single point with band energies (28 atoms, 18 k-points, bands at 4 k-points, spin-polarised): 83 s on 16 vCPUs (AMD EPYC)."]}}